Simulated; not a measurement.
{"formula": "WPt2", "space_group": "I4/mmm", "property": "plasma frequency and Fermi velocity", "method": {"name": "r²SCAN", "program": "The DFT code and BoltzTraP2 26.3.1", "known_error": "In our tests on 28 metals, its plasma frequencies missed the measured ones by 13% in the median and were mostly too high, most of all in the magnets Fe and FeSn, at 1.7 and 2.6 times the measured."}, "notes": ["BoltzTraP2 interpolated the bands from 387 irreducible k-points. The sums over the Fermi surface are at 300 K, without spin–orbit coupling. The plasma frequency is Drude's, unscreened. All electrons are taken to have one mean free path λ, which isn't calculated. Correlations that make electrons heavier are left out."], "caution": "The crystal's structure or ground state is in some doubt; see the notes after the results.", "structure": {"cell": {"a": 2.771, "c": 11.983}, "sites": [["W", "2a", 0, 0, 0], ["Pt", "4e", 0, 0, 0.3411]], "relaxed_in": "r²SCAN", "starting_structure": "a calculated one from the Alexandria database"}, "values": {"plasma_frequency_eV": 6.79, "rms_fermi_velocity_1e5_m_per_s": 6.67, "resistivity_times_mean_free_path_1e-16_ohm_m2": 7.81, "lowest_plasma_frequency_eV": 4.74, "highest_plasma_frequency_eV": 7.61, "resistivity_times_mean_free_path_along_best_axis_1e-16_ohm_m2": 6.3, "resistivity_times_mean_free_path_along_worst_axis_1e-16_ohm_m2": 15.0}, "ground_state": {"method": "r²SCAN", "program": "dft", "energy_above_hull_meV_per_atom": 52, "magnetic_order": "none"}, "notes_on_the_results": {"notes": ["The plasma frequency is 7.61 eV in the ab plane and 4.74 along c, with a root mean square of 6.79. On their own k-mesh, these sums have 0.61 states per eV and atom at the Fermi level.", "The resistivity times λ is 6.30 × 10⁻¹⁶ Ω m² in the ab plane and 15.0 along c, with a harmonic mean of 7.81.", "The remaining notes are on the crystal's structure and ground state.", "The crystal lies 52 meV per atom above another structure of this formula, one from the Materials Project in space group Immm."]}, "run_times": {"this_property": ["r²SCAN single point with band energies, 3 runs (3 atoms, 1,125 k-points): from 10 s (bands at 387 k-points) to 11 s (bands at 157 k-points) on 4 vCPUs (Intel Xeon), summing to 31 s.", "BoltzTraP2, band interpolation and Boltzmann transport, 2 runs (3 atoms, 7 bands): 12 s (387 irreducible k-points) and 17 s (157 irreducible k-points) on 4 vCPUs (AMD EPYC).", "Together these used 4.0 vCPU-minutes."]}}